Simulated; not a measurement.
{"formula": "C7H5MgNO5", "space_group": "P2_1/c", "property": "Bader charges", "method": {"name": "r²SCAN+rVV10, with Bader's analysis of the density", "program": "our DFT code", "known_error": "In our tests on over 100 crystals, our DFT code's and VASP's mean charges of an element differed by 0.01 e in the median, and by about 0.3 e at most, in perchlorates, where our DFT code's match a calculation with all the electrons."}, "notes": ["Sites are numbered by element in the order of the structure's list, and are given only where an element's atoms differ by 0.05 e or more.", "A Bader charge is not an oxidation state: in a salt it's usually smaller, and in an alloy it also counts how the atoms share the space.", "Our own script averages the atoms' charges, and gives any maximum of the density on a bond between two like atoms of a non-metal or metalloid to those atoms.", "The remaining notes are on the crystal's structure and ground state.", "The gap in r²SCAN+rVV10 is typically 20 to 30% too narrow, by our tests."], "values": {"mean_charges_e": {"N": -1.36, "H": 0.31, "Mg": 1.78, "C": 0.66, "O": -1.32}, "charges_of_unlike_sites_e": {"H1": 0.1, "H2": 0.1, "H3": 0.11, "H4": 0.61, "H5": 0.64, "C1": -0.01, "C2": 0.57, "C3": 0.53, "C4": -0.02, "C5": -0.02, "C6": 1.77, "C7": 1.79, "O1": -1.33, "O2": -1.32, "O3": -1.29, "O4": -1.3, "O5": -1.34}, "mean_basin_volumes_Å3": {"N": 13.3, "H": 4.2, "Mg": 4.7, "C": 8.4, "O": 16.8}}, "structure": {"cell": {"a": 8.795, "b": 9.82, "c": 8.519, "beta": 97.01}, "sites": [["N", "4e", 0.1275, 0.0658, 0.2896], ["H", "4e", 0.0027, 0.2374, 0.589], ["H", "4e", -0.0037, 0.5309, 0.6069], ["H", "4e", 0.2512, 0.6821, 0.066], ["H", "4e", 0.4093, 0.7148, 0.7595], ["H", "4e", 0.4574, 0.6323, 0.9099], ["Mg", "4e", 0.3583, 0.0584, 0.2074], ["C", "4e", 0.005, 0.6818, 0.0211], ["C", "4e", 0.0067, 0.5326, 0.2898], ["C", "4e", 0.1285, 0.1414, 0.4208], ["C", "4e", 0.1448, 0.6505, 0.1071], ["C", "4e", 0.1466, 0.5772, 0.2471], ["C", "4e", 0.2848, 0.1808, 0.501], ["C", "4e", 0.292, 0.5532, 0.3558], ["O", "4e", 0.2767, 0.5138, 0.493], ["O", "4e", 0.2928, 0.2518, 0.1258], ["O", "4e", 0.3852, 0.6313, 0.8115], ["O", "4e", 0.3982, 0.1407, 0.435], ["O", "4e", 0.4154, 0.5799, 0.3023]], "relaxed_in": "r²SCAN+rVV10", "starting_structure": "a measured one from the Crystallography Open Database"}, "ground_state": {"method": "r²SCAN+rVV10", "program": "our DFT code", "energy_above_hull_meV_per_atom": 166, "magnetic_order": "none"}, "run_times": {"this_property": ["Our DFT code, r²SCAN+rVV10 single point with Bader charges (76 atoms, 60 k-points): 43 s on 16 vCPUs (AMD EPYC)."]}}